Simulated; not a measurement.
{"formula": "K4ThPu3S8", "space_group": "R-3m", "property": "orbital make-up of the electronic states", "method": {"name": "r²SCAN+rVV10, with Löwdin's projections of the states", "program": "our DFT code", "known_error": "In our tests on 61 crystals, our DFT code and VASP agreed within 0.05 eV on a centre and 1 point on a share nine times in ten, but another choice of orbitals often changes a share by 10 to 60% of itself, and typically moves a centre by 0.1 eV, or by 0.3 for an early metal's d and 0.7 for a metal's p."}, "notes": ["Our DFT code projects the states on free atoms' orbitals, made orthogonal by Löwdin's method, and our own script averages over energy, so counts and shares are approximate.", "A shell's centre is the mean energy of the middle 80% of its filled states, over all its element's atoms, and its marks are the means around their 10% and 90% points. Its count includes its share of the bonds, so a formally empty shell has one too.", "Energies are from the Fermi level, and states are counted down to −12 eV, or −17 for K 3p, Th 6d, Pu 6d and S 3p. A shell may have gaps between its marks, so its centre is a mean and needn't be a level. Weight in a distant band can pull a mark far out, and the centre too.", "In reality the 5f states of Pu are much changed by spin–orbit coupling and by correlation, which are left out, so their figures are only a rough guide.", "Densities of states are of both spins, and are converged to about 5%, except beside narrow peaks and in dips. Those at the Fermi level are averaged over about 0.1 eV, so beside a steep edge they take in its tail.", "The empty d shell of K isn't projected on, though those of Ca, Sr and Ba are. So the other atoms' figures take in part of that weight, and can read up to about a fifth higher than they would beside one of those three.", "The rest of the states lies in shells that aren't named, such as most elements' outer s, or in no orbital, as between the atoms. Most metals' empty p shells aren't projected on, so their neighbours' counts and shares take in part of that weight.", "The d shells of Th and Pu are wide enough to take in part of the neighbours' states, so their weight in the filled states and at the Fermi level can be too high.", "The f shell of Th is empty in the free atom, so its count is mixed in from other states, and its weight in the filled states and at the Fermi level depends much on the projection.", "These states are calculated without spin–orbit coupling, which would split Th 5f and Th 6d.", "The remaining notes are on the crystal's structure and ground state.", "A partly filled 5f shell has several states in r²SCAN, and a calculation can end in one that is up to 0.1 eV per atom above the lowest, with another gap and another ranking of the magnetic orders. In our tests, r²SCAN's volumes for metals with moments on plutonium ran from 6% too small to 10% too large.", "The ground state's moments on plutonium are the spins alone, without the orbital moments that spin–orbit coupling brings. The real moments on plutonium, and their order, may be quite different, and in many such metals they vanish.", "r²SCAN+rVV10 can give a metal moments that are too large, or that the real one lacks, and can choose the wrong order."], "caution": "The crystal's structure or ground state is in some doubt; see the notes after the results.", "structure": {"cell": {"a": 8.327, "c": 21.714}, "sites": [["K", "3a", 0, 0, 0], ["K", "9e", 0.5, 0, 0], ["Th", "3b", 0, 0, 0.5], ["Pu", "9d", 0.5, 0, 0.5], ["S", "6c", 0, 0, 0.2357], ["S", "18h", 0.1639, 0.8361, 0.5694]], "relaxed_in": "r²SCAN+rVV10", "starting_structure": "a calculated one from the Alexandria database"}, "values": {"filled_shells": {"K 3p": {"electrons_per_atom": 6.0, "centre_eV": -15.18, "lower_mark_eV": -15.4, "upper_mark_eV": -14.9}, "Th 6d": {"electrons_per_atom": 2.2, "centre_eV": null, "lower_mark_eV": null, "upper_mark_eV": -3.3}, "Th 5f": {"electrons_per_atom": 0.6, "centre_eV": -3.47, "lower_mark_eV": -4.4, "upper_mark_eV": -2.0}, "Pu 6d": {"electrons_per_atom": 1.9, "centre_eV": null, "lower_mark_eV": null, "upper_mark_eV": -3.3}, "Pu 5f": {"electrons_per_atom": 5.5, "centre_eV": -0.98, "lower_mark_eV": -2.3, "upper_mark_eV": -0.4}, "S 3p": {"electrons_per_atom": 4.7, "centre_eV": -3.89, "lower_mark_eV": -5.0, "upper_mark_eV": -3.1}}, "states_at_the_fermi_level_per_eV_per_atom": 0.58, "mean_states_per_eV_per_atom_in_ranges_from_the_fermi_level": {"−1.5 to 0 eV": 0.65, "−0.3 to 0 eV": 0.22, "0 to 0.3 eV": 0.47, "0 to 1.5 eV": 0.58}, "shares_at_the_fermi_level_percent": {"Pu 5f": 84, "Pu 6d": 7, "S 3p": 2, "Th 6d": 2, "Th 5f": 1, "the rest": 3}, "states_at_the_fermi_level_per_eV_per_atom_of_its_element": {"Th 6d": 0.17, "Th 5f": 0.14, "Pu 6d": 0.23, "Pu 5f": 2.59, "S 3p": 0.026}}, "ground_state": {"method": "r²SCAN+rVV10", "program": "our DFT code", "energy_above_hull_meV_per_atom": 9, "magnetic_order": "ferromagnetic", "kind_of_order_is_decided_in_this_method": false}, "notes_on_the_results": {"notes": ["Part of Th 6d lies far down, among the s bands, which pull its lower mark down to −13.6 eV, and can pull its centre too, which comes out at −5.52 eV, so neither is given as a value.", "Part of Pu 6d lies far down, among the s bands, which pull its lower mark down to −13.5 eV, and can pull its centre too, which comes out at −5.82 eV, so neither is given as a value.", "Within 1.5 eV of the Fermi level the density of states, per eV and atom and averaged over about 0.1 eV, is highest (1.58) at −0.65 eV. It stays above half of that from −0.72 to −0.53 eV. Unaveraged, it is under 0.002, as in a gap or a very light band, from about −0.47 to −0.07 eV.", "The remaining notes are on the crystal's structure and ground state.", "The magnetic order is undecided, since the lowest states are too close to rank with confidence.", "The ground state's Fermi level lies less than 0.1 eV above a gap of about 0.4 eV, with 1 electron between them for every 16 atoms. DFT can miss strong correlation in the 5f bands of plutonium, so the real states at the Fermi level may be quite different."]}, "run_times": {"this_property": ["Our DFT code, r²SCAN+rVV10 single point with density of states (16 atoms, 5×5×5 k-mesh, 10×10×10 k-mesh for the density of states, spin-polarised): 2.1 min on 16 vCPUs (Intel Xeon)."]}}